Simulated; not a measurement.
{"formula": "V8C7", "space_group": "P4_332", "property": "orbital make-up of the electronic states", "method": {"name": "r²SCAN, with Löwdin's projections of the states", "program": "our DFT code", "known_error": "In our tests on 61 crystals, our DFT code and VASP agreed within 0.05 eV on a centre and 1 point on a share nine times in ten, but another choice of orbitals often changes a share by 10 to 60% of itself, and typically moves a centre by 0.1 eV, or by 0.3 for an early metal's d and 0.7 for a metal's p."}, "notes": ["Our DFT code projects the states on free atoms' orbitals, made orthogonal by Löwdin's method, and our own script averages over energy, so counts and shares are approximate.", "A shell's centre is the mean energy of the middle 80% of its filled states, over all its element's atoms, and its marks are the means around their 10% and 90% points. Its count includes its share of the bonds, so a formally empty shell has one too.", "Energies are from the Fermi level, and states are counted down to −17 eV. A shell may have gaps between its marks, so its centre is a mean and needn't be a level. Weight in a distant band can pull a mark far out, and the centre too.", "Densities of states are of both spins, and are converged to about 5%, except beside narrow peaks and in dips. Those at the Fermi level are averaged over about 0.1 eV, so beside a steep edge they take in its tail.", "The rest of the states lies in shells that aren't named, such as most elements' outer s, or in no orbital, as between the atoms. Most metals' empty p shells aren't projected on, so their neighbours' counts and shares take in part of that weight."], "values": {"filled_shells": {"V 3d": {"electrons_per_atom": 3.8, "centre_eV": -3.49, "lower_mark_eV": null, "upper_mark_eV": -0.6}, "C 2p": {"electrons_per_atom": 3.3, "centre_eV": -4.68, "lower_mark_eV": -6.5, "upper_mark_eV": -2.9}}, "states_at_the_fermi_level_per_eV_per_atom": 0.51, "mean_states_per_eV_per_atom_in_ranges_from_the_fermi_level": {"−1.5 to 0 eV": 0.37, "−0.3 to 0 eV": 0.52, "0 to 0.3 eV": 0.46, "0 to 1.5 eV": 0.88}, "shares_at_the_fermi_level_percent": {"V 3d": 92, "C 2p": 7, "the rest": 2}, "states_at_the_fermi_level_per_eV_per_atom_of_its_element": {"V 3d": 0.88, "C 2p": 0.074}}, "structure": {"cell": {"a": 8.3}, "sites": [["V", "8c", 0.3783, 0.3783, 0.3783], ["V", "24e", 0.1051, 0.1312, 0.8779], ["C", "4a", 0.125, 0.125, 0.125], ["C", "12d", 0.125, 0.3742, 0.8758], ["C", "12d", 0.125, 0.6293, 0.6207]], "relaxed_in": "r²SCAN", "starting_structure": "a calculated one from the Materials Project"}, "ground_state": {"method": "r²SCAN", "program": "our DFT code", "energy_above_hull_meV_per_atom": 3, "magnetic_order": "none"}, "notes_on_the_results": {"notes": ["Part of V 3d lies far down, among the s bands, which pull its lower mark down to −8.1 eV, so that isn't given as a value.", "Within 1.5 eV of the Fermi level the density of states, per eV and atom and averaged over about 0.1 eV, is highest (1.53) at the upper end of that range. Within 1.5 eV of the Fermi level it is lowest (0.20) at −0.70 eV."]}, "run_times": {"this_property": ["Our DFT code, r²SCAN single point with density of states (60 atoms, 5×5×5 k-mesh, 8×8×8 k-mesh for the density of states): 2.9 min on 16 vCPUs (AMD EPYC)."]}}